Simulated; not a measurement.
{"layers_of": "CH", "formula": "CH", "series": "Only the coverage changes.", "face": "Ru(10-15)", "about": "Part of a network of reactions for the thermal atomic layer deposition of Ru on itself. The slab was cut from the crystal at rev-vdW-DF2's lattice (a = 2.711, c = 4.276 Å), and is 7.2 Å thick, with its lowest 50% of atoms held. It has narrow (0001) terraces, between steps of both close-packed sorts. In rev-vdW-DF2's tests of this slab with Cl, CO and an adatom, a finer k-mesh than the energies' moved an energy of adsorption by up to 0.01 eV (0.6%), a wider cell (where the site was the same) by 0.01 eV (0.6%), and more held layers by 0.13 eV (7.0%), where the percentages are of those energies' mean size.", "method": "Plane-wave PAW DFT in our DFT code. rev-vdW-DF2 made the structures and vibrations, from starts that learned potentials proposed, and r²SCAN+rVV10, optB88-vdW and RPBE are single points on those structures. optB88-vdW is close kin to rev-vdW-DF2, so their agreement shows little. RPBE has no dispersion, so it binds large fragments too weakly, to the slab and to each other. A star marks what is adsorbed. Energies are electronic, with no zero-point energy unless they say so. PET-MAD ran with D3 dispersion. The slab is Ru80, with its lowest 40 atoms held, in a cell of 1.35 nm² by 25 Å, with a dipole correction. Its k-mesh is 2×2 shifted for structures and 3×3 for energies, which are extrapolated from a Gaussian smearing of 0.2 eV. Each energy had a search for lower electronic states. rev-vdW-DF2's also tested for a magnet, and the other methods have spin only where it found one. Each layer is the lowest that was found with every copy whole and touching the slab, and with no atom of the slab over about 1.8 Å from its site. It has to repeat with the cell, so an order that doesn't fit is missed. Copies may not come within bonding distance, of about 1.25 single bonds, except by metal, Si or B atoms, or as bare P. Nothing here tests a layer against breaking up, or against a compound of the film.", "known_errors": ["Against 9 binding energies of H, O and small molecules on Ru, Rh and Ir, derived from measurements, the mean absolute error was 0.33 eV (29% of the mean size) in rev-vdW-DF2, 0.49 (43%) in r²SCAN+rVV10, 0.33 (29%) in optB88-vdW and 0.29 (25%) in RPBE. In rev-vdW-DF2, all of them were too strong. RPBE's error is mostly that of NH₃ and two alkanes, which it binds too weakly or not at all. In rev-vdW-DF2, 7 differences between them of over 0.2 eV (0.61 on average) were 25% off, and 100% had the right sign. So rev-vdW-DF2 missed our pass mark (0.2 eV and 25%, with differences under 50% off and 85% right in sign). Trends between faces are barely tested. No measured case had a halogen, a precursor or a large ligand, or was on Mo or a compound.", "Against the 7 densest layers seen in vacuum on Ru and Rh, the mean absolute error was 0.10 of a layer (17% of the mean size) in rev-vdW-DF2, 0.14 (23%) in r²SCAN+rVV10, 0.10 (17%) in optB88-vdW and 0.08 (14%) in RPBE. Ours end where one more molecule binds by under 30 kT, partly at assumed temperatures, and Cl's and Br's were 56% and 31% too dense in rev-vdW-DF2, though slow sticking may limit the measured ones. Against 2 measured falls of binding with coverage on Ru, the mean absolute error was 0.18 eV (41% of the mean size) in rev-vdW-DF2, 0.15 (34%) in r²SCAN+rVV10, 0.18 (40%) in optB88-vdW and 0.07 (16%) in RPBE. So rev-vdW-DF2 met our pass mark (20% in the layers, and 0.2 eV and 50% in the falls). No measured case was of a large ligand, or on Mo or a compound.", "For 42 random fragments and faces, a search twice as long from another seed differed by 0.010 eV a copy on average over 216 counts (4% of their mean change with coverage), and 0.24 at worst, where no atom of the slab had moved by over 0.8 Å. Where one had, it was 0.037 eV a copy on average over 69 counts (11% of their mean change with coverage), and 0.23 at worst.", "In 54 random cases with no spin in the narrower cells, VASP's r²SCAN+rVV10 gave the changes in a copy's mean energy with coverage within 0.011 eV of this program's on average (2.4% of their mean size), and 0.05 eV at worst."], "search": "At each count the learned potential PET-MAD began 64 to 96 relaxations, of ordered and random arrangements and of changes to the lowest. Another learned potential also ranked the lowest, with short anneals. DFT relaxed up to 4 of each count, and a lower one may exist.", "reaction": "CH4(g) → CH* + 1.5 H2(g)", "how_to_read": "A further copy's energy is the mean for those added since the row before. Structures have z from the clean slab's highest atom. Distances between copies leave out H. Only the last listed copy vibrates, with everything else still, and it needn't be a typical one.", "clean_face_in_rev-vdW-DF2": {"sides_Å": [[12.57, 0.0], [-1.17, 10.78]], "repeats_of_its_smallest_cell": 4, "work_function_eV": 4.87, "highest_atoms_Å": "Ru 11.09 9.38 -2.29; Ru 11.38 6.69 -2.30; Ru 11.67 3.99 -2.30; Ru 11.97 1.30 -2.30; Ru 3.05 8.51 -1.58; Ru 3.34 5.82 -1.58; Ru 3.63 3.12 -1.58; Ru 3.93 0.43 -1.58; Ru 9.04 7.80 -1.49; Ru 9.34 5.10 -1.49; Ru 9.63 2.41 -1.49; Ru 8.75 10.49 -1.49; Ru 0.99 6.92 -0.91; Ru 1.29 4.23 -0.91; Ru 1.58 1.53 -0.91; Ru 0.70 9.62 -0.91; Ru 6.67 8.90 -0.76; Ru 6.97 6.21 -0.76; Ru 7.26 3.52 -0.76; Ru 7.55 0.82 -0.76; Ru 11.30 8.04 -0.15; Ru 11.60 5.35 -0.15; Ru 11.89 2.65 -0.15; Ru 11.01 10.74 -0.15; Ru 4.74 7.33 0.00; Ru 5.03 4.64 0.00; Ru 5.32 1.94 0.00; Ru 4.44 10.03 0.00"}, "layers": [{"copies": 1, "per_nm²": 0.7, "each_further_copy_eV": {"rev-vdW-DF2": 0.4, "r²SCAN+rVV10": 0.41, "optB88-vdW": 0.51, "RPBE": 0.87, "range": "0.47 eV, 86% of their mean size (0.11 eV without RPBE)", "signs": "agree"}, "in_rev-vdW-DF2": {"copies_by_their_bonds": {"C to 4 Ru": 1}, "bonds_to_the_slab_Å": {"C–Ru": "2.13 to 2.16"}, "mean_bader_charge_e": -0.59, "work_function_eV": 4.82, "largest_move_of_a_slab_atom_Å": 0.04, "the_last_copy's_wavenumbers_cm-1": "340 367 468 712 734 2902", "structure_Å": "C 10.67 -1.57 0.12; H 10.16 -1.62 1.11"}}, {"copies": 4, "per_nm²": 3.0, "each_further_copy_eV": {"rev-vdW-DF2": 0.37, "r²SCAN+rVV10": 0.4, "optB88-vdW": 0.44, "RPBE": 0.8, "range": "0.43 eV, 86% of their mean size (0.07 eV without RPBE)", "signs": "agree"}, "mean_of_all_copies_eV": {"rev-vdW-DF2": 0.38, "r²SCAN+rVV10": 0.4, "optB88-vdW": 0.46, "RPBE": 0.82}, "in_rev-vdW-DF2": {"copies_by_their_bonds": {"C to 3 Ru": 2, "C to 4 Ru": 2}, "bonds_to_the_slab_Å": {"C–Ru": "2.00 to 2.16"}, "to_the_nearest_other_copy_Å": "3.96 to 3.97", "mean_bader_charge_e": -0.59, "work_function_eV": 4.61, "largest_move_of_a_slab_atom_Å": 0.15, "the_last_copy_is_bonded": "C to 4 Ru", "the_last_copy's_wavenumbers_cm-1": "354 391 501 728 744 2913", "structure_Å": "C 0.56 1.42 0.77; H 0.89 1.46 1.83; C 10.03 3.81 0.12; H 9.51 3.76 1.09; C -0.03 6.81 0.77; H 0.31 6.85 1.83; C 9.44 9.20 0.12; H 8.92 9.15 1.09"}}, {"copies": 8, "per_nm²": 5.9, "each_further_copy_eV": {"rev-vdW-DF2": 0.7, "r²SCAN+rVV10": 0.77, "optB88-vdW": 0.79, "RPBE": 1.15, "range": "0.45 eV, 53% of their mean size (0.09 eV without RPBE)", "signs": "agree"}, "mean_of_all_copies_eV": {"rev-vdW-DF2": 0.54, "r²SCAN+rVV10": 0.59, "optB88-vdW": 0.63, "RPBE": 0.99}, "in_rev-vdW-DF2": {"copies_by_their_bonds": {"C to 3 Ru": 4, "C to 4 Ru": 4}, "bonds_to_the_slab_Å": {"C–Ru": "1.99 to 2.16"}, "to_the_nearest_other_copy_Å": "3.58 to 3.95", "mean_bader_charge_e": -0.57, "work_function_eV": 4.43, "largest_move_of_a_slab_atom_Å": 0.17, "the_last_copy_is_bonded": "C to 3 Ru", "the_last_copy's_wavenumbers_cm-1": "408 424 564 598 628 2945", "structure_Å": "C 6.07 6.10 1.13; H 6.44 6.16 2.16; C 6.66 0.71 1.13; H 7.02 0.77 2.16; C 9.42 9.20 0.10; H 8.89 9.15 1.07; C 3.11 4.40 0.07; H 2.84 4.38 1.15; C 2.53 9.79 0.07; H 2.25 9.78 1.15; C 10.00 3.81 0.10; H 9.48 3.76 1.07; C 0.51 1.41 0.80; H 0.85 1.45 1.85; C -0.08 6.80 0.80; H 0.26 6.84 1.85"}}, {"copies": 12, "per_nm²": 8.9, "each_further_copy_eV": {"rev-vdW-DF2": 0.87, "r²SCAN+rVV10": 0.97, "optB88-vdW": 0.93, "RPBE": 1.35, "range": "0.48 eV, 47% of their mean size (0.10 eV without RPBE)", "signs": "agree"}, "mean_of_all_copies_eV": {"rev-vdW-DF2": 0.65, "r²SCAN+rVV10": 0.71, "optB88-vdW": 0.73, "RPBE": 1.11}, "in_rev-vdW-DF2": {"copies_by_their_bonds": {"C to 3 Ru": 8, "C to 4 Ru": 4}, "bonds_to_the_slab_Å": {"C–Ru": "1.98 to 2.32"}, "to_the_nearest_other_copy_Å": "2.69 to 3.65", "mean_bader_charge_e": -0.51, "work_function_eV": 4.36, "largest_move_of_a_slab_atom_Å": 0.26, "the_last_copy_is_bonded": "C to 4 Ru", "the_last_copy's_wavenumbers_cm-1": "332 426 517 743 791 2898", "structure_Å": "C -0.27 9.51 0.92; H 0.19 9.57 1.91; C 6.69 0.77 1.14; H 7.18 0.87 2.11; C 0.02 6.82 0.90; H 0.54 6.88 1.87; C 0.54 1.43 0.85; H 1.08 1.50 1.81; C 2.57 9.83 0.07; H 2.49 9.83 1.19; C 6.29 3.53 1.12; H 6.73 3.59 2.13; C 0.31 4.11 0.90; H 0.83 4.15 1.87; C 3.52 5.83 0.51; H 2.81 5.77 1.35; C 5.84 8.67 1.12; H 6.29 8.68 2.12; C 9.61 6.49 0.08; H 9.10 6.44 1.07; C 9.30 9.30 0.05; H 8.84 9.19 1.05; C 9.89 3.69 0.06; H 9.42 3.70 1.06"}}, {"copies": 16, "per_nm²": 11.8, "each_further_copy_eV": {"rev-vdW-DF2": 0.85, "r²SCAN+rVV10": 0.92, "optB88-vdW": 0.97, "RPBE": 1.43, "range": "0.58 eV, 56% of their mean size (0.12 eV without RPBE)", "signs": "agree"}, "mean_of_all_copies_eV": {"rev-vdW-DF2": 0.7, "r²SCAN+rVV10": 0.77, "optB88-vdW": 0.79, "RPBE": 1.19}, "in_rev-vdW-DF2": {"copies_by_their_bonds": {"C to 3 Ru": 10, "C to 4 Ru": 6}, "bonds_to_the_slab_Å": {"C–Ru": "2.00 to 2.19"}, "to_the_nearest_other_copy_Å": "2.71 to 2.84", "mean_bader_charge_e": -0.49, "work_function_eV": 4.12, "largest_move_of_a_slab_atom_Å": 0.36, "the_last_copy_is_bonded": "C to 4 Ru", "the_last_copy's_wavenumbers_cm-1": "397 469 531 815 837 2922", "structure_Å": "C 10.30 1.12 0.08; H 9.82 1.06 1.07; C 6.50 3.43 1.22; H 7.05 3.49 2.17; C 0.28 4.12 0.91; H 0.76 4.17 1.91; C 6.83 0.74 1.19; H 7.40 0.81 2.13; C 6.25 6.13 1.19; H 6.81 6.20 2.13; C 0.64 1.43 0.96; H 1.10 1.48 1.96; C 0.06 6.82 0.96; H 0.52 6.87 1.96; C 8.57 9.11 0.02; H 8.81 9.14 1.09; C 3.18 4.44 0.05; H 3.10 4.43 1.17; C 5.91 8.82 1.22; H 6.46 8.88 2.17; C -0.30 9.51 0.91; H 0.17 9.56 1.91; C 2.88 7.13 0.05; H 2.84 7.12 1.17; C 3.46 1.74 0.05; H 3.42 1.73 1.17; C 2.59 9.82 0.05; H 2.51 9.82 1.17; C 9.16 3.72 0.02; H 9.40 3.75 1.09; C 9.72 6.51 0.08; H 9.23 6.45 1.07"}}, {"copies": 17, "per_nm²": 12.6, "each_further_copy_eV": {"rev-vdW-DF2": 2.47, "r²SCAN+rVV10": 2.57, "optB88-vdW": 2.62, "RPBE": 3.1, "range": "0.63 eV, 23% of their mean size (0.15 eV without RPBE)", "signs": "agree"}, "mean_of_all_copies_eV": {"rev-vdW-DF2": 0.81, "r²SCAN+rVV10": 0.87, "optB88-vdW": 0.9, "RPBE": 1.3}, "in_rev-vdW-DF2": {"copies_by_their_bonds": {"C to 3 Ru": 11, "C to 4 Ru": 6}, "bonds_to_the_slab_Å": {"C–Ru": "1.97 to 2.22"}, "to_the_nearest_other_copy_Å": "2.40 to 2.72", "mean_bader_charge_e": -0.47, "work_function_eV": 4.02, "largest_move_of_a_slab_atom_Å": 0.34, "the_last_copy_is_bonded": "C to 4 Ru", "the_last_copy's_wavenumbers_cm-1": "399 500 628 714 777 2689", "structure_Å": "C 5.91 8.82 1.21; H 6.43 8.86 2.17; C 8.17 4.98 0.38; H 8.43 5.00 1.45; C 2.87 7.13 0.02; H 2.85 7.14 1.14; C -0.24 9.54 0.94; H 0.24 9.61 1.92; C 0.63 1.41 0.93; H 1.12 1.44 1.92; C 3.45 1.73 0.03; H 3.41 1.72 1.15; C 8.60 9.11 0.03; H 8.84 9.15 1.10; C 6.37 3.39 1.27; H 6.89 3.43 2.23; C 10.19 3.70 0.13; H 9.75 3.56 1.13; C 6.79 0.74 1.21; H 7.30 0.81 2.17; C 9.48 1.03 0.03; H 9.72 1.05 1.10; C 2.59 9.82 0.03; H 2.53 9.82 1.15; C 0.44 4.13 0.96; H 0.94 4.17 1.94; C 6.07 6.14 1.27; H 6.59 6.21 2.23; C 0.15 6.83 0.96; H 0.64 6.91 1.94; C 9.87 6.66 0.13; H 9.41 6.70 1.13; C 3.14 4.43 0.03; H 3.14 4.43 1.16"}}, {"copies": 18, "per_nm²": 13.3, "each_further_copy_eV": {"rev-vdW-DF2": 2.16, "r²SCAN+rVV10": 2.26, "optB88-vdW": 2.3, "RPBE": 2.82, "range": "0.66 eV, 28% of their mean size (0.14 eV without RPBE)", "signs": "agree"}, "mean_of_all_copies_eV": {"rev-vdW-DF2": 0.88, "r²SCAN+rVV10": 0.95, "optB88-vdW": 0.98, "RPBE": 1.38}, "in_rev-vdW-DF2": {"copies_by_their_bonds": {"C to 3 Ru": 11, "C to 4 Ru": 7}, "bonds_to_the_slab_Å": {"C–Ru": "1.95 to 2.26"}, "to_the_nearest_other_copy_Å": "2.41 to 2.76", "mean_bader_charge_e": -0.46, "work_function_eV": 3.93, "largest_move_of_a_slab_atom_Å": 0.33, "the_last_copy_is_bonded": "C to 3 Ru", "the_last_copy's_wavenumbers_cm-1": "379 530 692 811 867 2979", "structure_Å": "C 6.38 3.39 1.25; H 6.89 3.43 2.22; C 2.85 7.13 0.01; H 2.86 7.14 1.14; C 3.14 4.43 0.01; H 3.16 4.42 1.14; C 10.03 6.54 0.19; H 9.64 6.50 1.22; C 10.21 3.66 0.15; H 9.78 3.53 1.16; C 9.59 9.39 0.16; H 9.14 9.43 1.16; C 2.59 9.83 0.01; H 2.57 9.83 1.13; C 3.47 1.73 0.02; H 3.42 1.72 1.14; C 6.79 0.74 1.18; H 7.31 0.79 2.15; C 0.19 6.84 0.95; H 0.72 6.89 1.92; C 0.49 4.11 0.96; H 1.00 4.13 1.93; C 9.42 1.02 0.02; H 9.69 1.05 1.09; C 0.70 1.44 0.92; H 1.20 1.49 1.90; C -0.09 9.56 0.96; H 0.40 9.65 1.94; C 7.89 7.71 0.41; H 8.15 7.75 1.47; C 8.19 4.94 0.41; H 8.45 4.96 1.47; C 5.79 8.84 1.25; H 6.30 8.91 2.22; C 5.96 6.10 1.33; H 6.46 6.16 2.31"}}, {"copies": 20, "per_nm²": 14.8, "each_further_copy_eV": {"rev-vdW-DF2": 2.45, "r²SCAN+rVV10": 2.6, "optB88-vdW": 2.59, "RPBE": 3.1, "range": "0.65 eV, 24% of their mean size (0.15 eV without RPBE)", "signs": "agree"}, "mean_of_all_copies_eV": {"rev-vdW-DF2": 1.04, "r²SCAN+rVV10": 1.11, "optB88-vdW": 1.14, "RPBE": 1.55}, "in_rev-vdW-DF2": {"copies_by_their_bonds": {"C to 3 Ru": 12, "C to 4 Ru": 8}, "bonds_to_the_slab_Å": {"C–Ru": "1.95 to 2.10"}, "to_the_nearest_other_copy_Å": "2.44 to 2.71", "mean_bader_charge_e": -0.44, "work_function_eV": 3.75, "largest_move_of_a_slab_atom_Å": 0.39, "the_last_copy_is_bonded": "C to 4 Ru", "the_last_copy's_wavenumbers_cm-1": "379 485 698 751 755 2641", "structure_Å": "C 3.16 4.43 -0.03; H 3.19 4.44 1.11; C 5.98 6.10 1.29; H 6.44 6.15 2.28; C 5.69 8.80 1.29; H 6.15 8.85 2.28; C 0.58 4.15 0.95; H 1.12 4.21 1.91; C 0.00 9.54 0.95; H 0.53 9.60 1.91; C 7.92 7.68 0.44; H 8.16 7.70 1.51; C 6.27 3.41 1.29; H 6.74 3.46 2.28; C 6.57 0.71 1.29; H 7.03 0.76 2.28; C 3.45 1.74 -0.03; H 3.48 1.74 1.11; C 10.07 6.55 0.26; H 9.68 6.50 1.28; C 8.21 4.98 0.44; H 8.45 5.01 1.51; C 7.63 10.37 0.44; H 7.86 10.40 1.51; C 0.87 1.46 0.95; H 1.41 1.52 1.91; C 10.37 3.85 0.26; H 9.97 3.81 1.28; C 9.78 9.24 0.26; H 9.39 9.20 1.28; C 8.51 2.29 0.44; H 8.74 2.31 1.51; C 10.66 1.16 0.26; H 10.27 1.11 1.28; C 2.58 9.82 -0.03; H 2.60 9.83 1.11; C 0.29 6.85 0.95; H 0.83 6.91 1.91; C 2.87 7.13 -0.03; H 2.89 7.13 1.11"}}], "denser_layers": "With 21 copies PET-MAD's relaxations left no such layer: two copies came within bonding distance (32 starts). DFT didn't try that count. So the last row is where the search ended, and a real layer may saturate before or after it.", "whether_the_methods_agree_on_further_copies": {"margin_eV": 0.05, "on_each_member's_sign": {"agree": 8, "disagree": 0}, "on_each_pair's_order": {"agree": 25, "disagree": 0, "too_close_to_tell": 3}}, "run_times": ["a search for a fragment's layers with the learned potential PET-MAD (128 atoms): 2,572 s on 16 vCPUs (AMD EPYC).", "anneals by molecular dynamics, and relaxations with a learned potential, and not DFT, 8 runs (82 to 120 atoms): 86 to 147 s each on one shared H100.", "relaxations with a learned potential, and not DFT, 8 runs (82 to 120 atoms): 1 to 2 s each on one shared H100.", "rev-vdW-DF2 relaxation of a slab in our DFT code, 31 runs (80 to 120 atoms): 45 to 250 s each on 16 vCPUs (AMD EPYC).", "rev-vdW-DF2 single point on a slab in our DFT code, with a search for lower electronic states, 10 runs (80 to 120 atoms): 31 to 887 s each on 16 vCPUs (AMD EPYC).", "r²SCAN+rVV10 single point on a slab in our DFT code, with a search for lower electronic states, 9 runs (80 to 120 atoms): 170 to 547 s each on 16 vCPUs (AMD EPYC).", "optB88-vdW single point on a slab in our DFT code, with a search for lower electronic states, 9 runs (80 to 120 atoms): 45 to 163 s each on 16 vCPUs (AMD EPYC, Intel Xeon).", "RPBE single point on a slab in our DFT code, with a search for lower electronic states, 9 runs (80 to 120 atoms): 39 to 147 s each on 16 vCPUs (AMD EPYC, Intel Xeon).", "rev-vdW-DF2 force constants of an adsorbate by finite differences in our DFT code, 8 runs (82 to 120 atoms): 225 to 498 s each on 16 vCPUs (AMD EPYC)."]}